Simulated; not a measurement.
{"formula": "Ca2InTaO6", "space_group": "C2/m", "property": "band gap under pressure", "method": {"name": "r²SCAN, from cells of slightly less and more volume with the shape and atoms relaxed, at 0 K", "program": "dft", "known_error": "In our tests of r²SCAN on nine mostly stiff crystals without moments, the gap's dE/d ln V was on average 1.0 eV from the measured one and its dE/dP 7 meV per GPa, though a soft crystal's error per GPa can be many times that."}, "notes": ["The slopes leave out spin–orbit coupling, which can change them.", "The remaining notes are on the crystal's structure and ground state.", "In a wide-gap oxide of Ti, V, Nb, Ta, Mo or W, the gap in r²SCAN is typically 0 to 15% below the measured edge of absorption, by our tests."], "caution": "The crystal's structure or ground state is in some doubt; see the notes after the results.", "structure": {"cell": {"a": 9.694, "b": 5.67, "c": 5.616, "beta": 124.88}, "sites": [["Ca", "4i", 0.2491, 0, 0.7252], ["In", "2a", 0, 0, 0], ["Ta", "2d", 0, 0.5, 0.5], ["O", "4i", 0.2637, 0, 0.1507], ["O", "8j", 0.0631, 0.2573, 0.3244]], "relaxed_in": "r²SCAN", "starting_structure": "a calculated one from the Alexandria database"}, "values": {"gap_slope_with_pressure_meV_per_GPa": 32.8, "gap_slope_with_log_volume_eV": -5.47, "least_direct_gap_slope_with_log_volume_eV": -6.12, "hydrostatic_bulk_modulus_GPa": 167}, "ground_state": {"method": "r²SCAN", "program": "dft", "energy_above_hull_meV_per_atom": 30, "band_gap_eV": 4.35, "band_gap_with_spin_orbit_eV": 4.34, "magnetic_order": "none"}, "notes_on_the_results": {"notes": ["With 2% less and more volume (steps of 0.02 in ln V), and the shape and atoms relaxed, the pressure changes by +3.48 and −3.18 GPa, which is a bulk modulus of 167 GPa. Each 1% of volume changes a by 0.35%, b by 0.37% and c by 0.24%, and the angles too.", "The r²SCAN gap changes by +106 meV when squeezed and by −113 meV when stretched, so dE/d ln V is −5.47 eV and dE/dP is 32.8 meV per GPa.", "The least direct gap changes by +120 meV when squeezed and by −125 meV when stretched, so its dE/d ln V is −6.12 eV and its dE/dP is 36.7 meV per GPa.", "The remaining notes are on the crystal's structure and ground state.", "The crystal lies 30 meV per atom above another structure of this formula, one from the Materials Project in space group P2_1/c."]}, "run_times": {"this_property": ["r²SCAN relaxation in a fixed cell, 7 runs (10 atoms, 300 k-points): from 7 s (2 steps) to 14 s (4 steps) on 16 vCPUs (AMD EPYC), summing to 74 s.", "r²SCAN single point with band energies, 3 runs (10 atoms, 4×4×4 k-mesh): from 11 s (bands at 63 k-points) to 12 s (bands at 74 k-points) on 4 vCPUs (AMD EPYC), summing to 35 s.", "Together these used 22 vCPU-minutes."]}}